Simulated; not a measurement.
{"formula": "K6AgBr5", "space_group": "C2/m", "property": "Bader charges", "method": {"name": "r²SCAN+rVV10, with Bader's analysis of the density", "program": "our DFT code", "known_error": "In our tests on over 100 crystals, our DFT code's and VASP's mean charges of an element differed by 0.01 e in the median, and by about 0.3 e at most, in perchlorates, where our DFT code's match a calculation with all the electrons."}, "notes": ["A Bader charge is not an oxidation state: in a salt it's usually smaller, and in an alloy it also counts how the atoms share the space.", "Our own script averages the atoms' charges, and gives any maximum of the density on a bond between two like atoms of a non-metal or metalloid to those atoms.", "The remaining notes are on the crystal's structure and ground state.", "r²SCAN+rVV10 puts Cu's and Ag's filled d levels too high, so such a compound's gap is typically 1 to 2 eV too narrow, and can close."], "structure": {"cell": {"a": 8.071, "b": 13.977, "c": 8.068, "beta": 109.48}, "sites": [["K", "4i", 0.2561, 0, 0.7464], ["K", "8j", 0.245, 0.3296, 0.7463], ["Ag", "2a", 0, 0, 0], ["Br", "2d", 0, 0.5, 0.5], ["Br", "4g", 0, 0.3332, 0], ["Br", "4h", 0, 0.1647, 0.5]], "relaxed_in": "r²SCAN+rVV10", "starting_structure": "a calculated one from the Alexandria database"}, "values": {"mean_charges_e": {"K": 0.83, "Ag": -0.73, "Br": -0.84}, "mean_basin_volumes_Å3": {"K": 22.3, "Ag": 52.7, "Br": 48.4}}, "ground_state": {"method": "r²SCAN+rVV10", "program": "our DFT code", "energy_above_hull_meV_per_atom": 59, "magnetic_order": "none"}, "run_times": {"this_property": ["Our DFT code, r²SCAN+rVV10 single point with Bader charges (12 atoms, 96 k-points): 11 s on 16 vCPUs (Intel Xeon)."]}}